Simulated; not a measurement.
{"formula": "SrCa2La", "space_group": "R-3m", "property": "Bader charges", "method": {"name": "r²SCAN, with Bader's analysis of the density", "program": "our DFT code", "known_error": "In our tests on over 100 crystals, our DFT code's and VASP's mean charges of an element differed by 0.01 e in the median, and by about 0.3 e at most, in perchlorates, where our DFT code's match a calculation with all the electrons."}, "notes": ["A Bader charge is not an oxidation state: in a salt it's usually smaller, and in an alloy it also counts how the atoms share the space.", "Our own script averages the atoms' charges, and gives any maximum of the density on a bond between two like atoms of a non-metal or metalloid to those atoms.", "The remaining notes are on the crystal's structure and ground state.", "r²SCAN can give a metal moments that are too large, or that the real one lacks, and can choose the wrong order."], "caution": "Some of these results are doubtful; see the notes after them.", "values": {"mean_charges_e": null}, "structure": {"cell": {"a": 3.954, "c": 39.797}, "sites": [["Sr", "3a", 0, 0, 0], ["Ca", "6c", 0, 0, 0.247], ["La", "3b", 0, 0, 0.5]], "relaxed_in": "r²SCAN", "starting_structure": "a calculated one from the Alexandria database"}, "ground_state": {"method": "r²SCAN", "program": "our DFT code", "energy_above_hull_meV_per_atom": 65, "magnetic_order": "antiferromagnetic"}, "notes_on_the_results": {"notes": ["A run for this analysis departs from the ground state's: a moment differs by 0.50 μB. So one of the two isn't converged, or they are in different states. For that reason its figures, which follow, don't count as the crystal's values.", "Bader charges, in e, as each element's mean: Ca +0.53 and La −1.09.", "The density has maxima away from the nuclei, whose 0.40 electrons per formula unit belong to no atom.", "Some are so faint that a small change of the density could remove them. Sr has +0.43 e with them and about +0.13 without, so its charge is not settled.", "The atoms' regions have mean volumes, in Å³, of: Sr 39.7, Ca 33.4 and La 65.3. They leave out 4% of the cell, where the density is under 0.001 electrons per bohr³ or belongs to no atom."]}, "run_times": {"this_property": ["Our DFT code, r²SCAN single point with Bader charges (8 atoms, 361 k-points, spin-polarised): 3.4 min on 16 vCPUs (AMD EPYC)."]}}